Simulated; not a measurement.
{"formula": "MgZnO2", "space_group": "Pmc2_1", "property": "a dopant's or impurity's charge states, levels and formation energy", "of": {"defect": "Be on Mg's site"}, "series": ["Guests on Mg's site in MgZnO2 (Pmc2_1)", "Be on Mg's site in different crystals"], "results": {"r²SCAN": {"method": {"name": "r²SCAN supercell at one k-point, searched from several starting structures in PBEsol, corrected for its size, and set against HSE06's band edges, with the energies of the states that are stable or nearly so from a larger supercell of 160 atoms", "program": "VASP 6.6.1 for the supercells and the alignment of the band edges, and our DFT code for the host's permittivities, gap in HSE06 and competing phases, with our own scripts for the search, the relaxations and the size correction", "known_error": "As it's run here, against 16 measured levels of s and p elements on a site (12 in Si or Ge), this method was 0.09 eV off on average, or 7% of the gap (34% at worst), where guessing mid-gap is 31% off. That passed our mark. It gave no value for 2 more. The tests of the method as it's run here weren't blind: the calculation, and our rules for which values count, were refined after results on those cases had been seen, though nothing was fitted to them. Localised holes have come out as much as 0.8 eV too deep, which for Zn in Ga₂O₃ was 108% of the measured depth. Formation energies were checked only for 8 interstitial 3d metals in Si, and were 0.43 eV (16%) from measured ones on average, and mostly too low.", "formation_energies": "They are VASP's, all lowered by 0.05 eV, which is our DFT code's difference from it on single points at a charge of 0, each with its own elements. That is because VASP's PAW files here are lighter."}, "values": {"host_band_gap_in_HSE06_eV": 3.87, "stable_charges": [1, 0], "transition_levels": [{"charges": "+1/0", "rests_on": "the carrier's orbital in the distorted cell without it, which avoids self-interaction", "above_valence_band_eV": 0.38, "below_conduction_band_eV": 3.48, "kind": "hole localised at the defect"}], "formation_energy_with_fermi_level_at_valence_band_top_eV": {"+2": 0.64, "+1": 0.04, "0": 0.42}, "formation_energy_with_fermi_level_in_mid_gap_eV": 0.42, "growth_for_these_energies": {"favours_the_defect": "most", "chemical_potentials_from_elements_at_0_K_eV": {"Be": -4.85, "Mg": -4.85}, "in_equilibrium_with": ["the phases into which the crystal would decompose, in its place", "solid MgO from the Materials Project", "solid BeO from the Materials Project"]}, "unpaired_electrons": {"+1": 1, "0": 0}, "capture_of_a_carrier": {"charge_before": 1, "captures": "electron", "zero_phonon_line_eV": 3.48, "relaxation_energy_eV": 1.23, "mean_phonon_energy_meV": 43, "huang_rhys_factor": 28.6, "classical_barrier_to_nonradiative_capture_eV": 1.03, "emission_peak_if_radiative_eV": 2.25, "emission_width_at_300_K_eV": 0.66}}, "bader_charges": {"method": "Bader's partition of r²SCAN's density in our DFT code, on VASP's structures and spins, in units of e. They are usually much smaller than formal charges.", "by_the_cell's_charge": {"0": {"guest": 1.77, "atom_that_it_replaces": 1.74, "nearest_neighbours": [{"element": "O", "count": 4, "mean_charge": -1.51, "in_the_perfect_crystal": -1.5}]}}}, "second_code": {"method": "Our DFT code repeated the stable states in r²SCAN as single points on VASP's structures and spins, with its own PAW files and its own energies of the elements. It then searched each for a lower electronic state, with the spin free and the atoms held. The structures, the band edges, any change in a larger supercell and any hydrogen-like estimate are taken from the first calculation, so those aren't checked. For a localised carrier only the closed shell at its structure was repeated, since its energy is taken from that.", "levels_above_valence_band": {"(+1/0)": {"VASP_eV": 0.38, "dft_eV": 0.39, "difference_as_percent_of_the_gap": 0.2}}, "formation_energy_from_the_elements_in_mid_gap": {"VASP_eV": 0.47, "dft_eV": 0.42, "difference_as_percent": -10.3}, "search_by_charge": {"0": "It found no state more than 0.05 eV lower."}}}, "HSE06": {"method": {"name": "HSE06 supercell at one k-point, with the atoms relaxed from where r²SCAN left them after a search in PBEsol, and corrected for its size, with r²SCAN's changes of energy in a larger supercell of 160 atoms", "program": "Our DFT code, after the semilocal runs in VASP 6.6.1, with our own scripts for the search, the relaxations and the size correction", "known_error": "As it's run here, against 18 measured levels of s and p elements on a site (13 in Si or Ge), this method was 0.08 eV off on average, or 9% of the gap (36% at worst), and mostly too high, where guessing mid-gap is 32% off. That passed our mark. The tests of the method as it's run here weren't blind: the calculation, and our rules for which values count, were refined after results on those cases had been seen, though nothing was fitted to them. It usually binds a localised hole less deeply than the study in r²SCAN does."}, "values": {"stable_charges": null, "transition_levels": null}}, "DD-RSH-CAM": {"method": {"name": "DD-RSH-CAM supercell at one k-point, with the atoms relaxed from where r²SCAN left them after a search in PBEsol, and corrected for its size, with r²SCAN's changes of energy in a larger supercell of 160 atoms", "program": "Our DFT code, after the semilocal runs in VASP 6.6.1, with our own scripts for the search, the relaxations and the size correction", "known_error": "As it's run here, against 16 measured levels of s and p elements on a site (13 in Si or Ge), this method was 0.10 eV off on average, or 10% of the gap (42% at worst), and mostly too high, where guessing mid-gap is 31% off. That passed our mark. It gave no value for 2 more. The tests of the method as it's run here weren't blind: the calculation, and our rules for which values count, were refined after results on those cases had been seen, though nothing was fitted to them. Localised holes have come out over 1 eV too deep, which for Li in MgO is over 150% of the measured depth."}, "values": {"host_band_gap_eV": 5.73, "stable_charges": [2, 1, 0], "transition_levels": [{"charges": "+2/+1", "above_valence_band_eV": 1.16, "below_conduction_band_eV": 4.57}, {"charges": "+1/0", "above_valence_band_eV": 1.71, "below_conduction_band_eV": 4.02}], "capture_of_a_carrier": {"charge_before": 1, "captures": "electron", "zero_phonon_line_eV": 4.02, "relaxation_energy_eV": 1.62, "mean_phonon_energy_meV": 46, "huang_rhys_factor": 34.8, "classical_barrier_to_nonradiative_capture_eV": 0.9, "emission_peak_if_radiative_eV": 2.41, "emission_width_at_300_K_eV": 0.76}, "further_charges_may_be_stable": true}}}, "formation_energy_from_the_elements_in_mid_gap": {"about": "The guest comes from its element at 0 K, and any atom that it replaces returns to its own, so no compound limits their chemical potentials. The Fermi level is in the middle of HSE06's gap, and each method has its own lowest charge there. The elements have r²SCAN's structures and magnetic orders in each method, but for weak moments and moves worth under 0.05 eV, and any change that r²SCAN found in a larger supercell is added in each. Unless it's noted otherwise, the r²SCAN and rev-vdW-DF2 values are VASP's, shifted by our DFT code's difference from it on single points in r²SCAN. The HSE06 value comes from the same code and supercells as its levels, with no dispersion forces. The rev-vdW-DF2 value comes from single points in VASP on r²SCAN's structures and spins, at each charge within 0.5 eV of the lowest in r²SCAN. HSE06's and rev-vdW-DF2's formation energies haven't been checked against measurements.", "r²SCAN": {"program": "VASP, shifted towards our DFT code", "charge": 0, "energy_eV": 0.42}, "HSE06": {"no_value": "It isn't settled in this method."}, "rev-vdW-DF2": {"program": "VASP, shifted towards our DFT code", "charge": 0, "energy_eV": 0.13}, "agreement": {"on_the_sign": "they agree", "spread_eV": 0.29, "spread_as_percent_of_the_mean_size": 105}}, "explaining_quantities": {"about": "These are for the first supercell, and the charges that came out stable, except those whose energy is only an estimate. Each functional relaxes from the last one's structure, and stops once it's predicted to gain under 8 meV more (16 in r²SCAN, after its first step), so distances may be a few hundredths of an Å off its own minimum, or still the last one's. One k-point can split bonds that should be equal, by as much as 6% for a soft centre in a narrow gap, and so a splitting of that size doesn't show a real distortion. A guest's move off its site may be false too. Orbitals are Kohn–Sham ones at the supercell's one k-point, which misses the band edges, and count from that functional's own valence-band top with no correction for the cell's charge, so they aren't transition levels. The nearest atoms needn't all be bonded.", "host_band_edges_on_r²SCAN's_structure_with_the_mean_potentials_aligned": {"r²SCAN": {"valence_band_top_eV": 0.0, "conduction_band_bottom_eV": 2.66}, "HSE06": {"valence_band_top_eV": -0.92, "conduction_band_bottom_eV": 2.95}}, "host_static_permittivity_in_r²SCAN_principal_values": [6.5, 6.9, 7.7], "r²SCAN": {"moments_and_shares": "within VASP's atomic spheres", "nearest_atoms_of_the_replaced_atom_Å": {"O": [1.96, 1.96, 1.97, 1.97]}, "by_charge": {"+1": {"nearest_atoms_Å": {"O": [1.6, 1.6, 1.61, 2.68]}, "guest_off_its_site_Å": 0.46, "largest_move_of_a_host_atom_Å": 0.27, "percent_of_the_trapped_carrier_on_the_guest": 0}, "0": {"no_atom_moved_in_this_functional": true, "nearest_atoms_Å": {"O": [1.69, 1.71, 1.71, 1.72]}, "guest_off_its_site_Å": 0.04, "largest_move_of_a_host_atom_Å": 0.27, "the_cell's_moment_μB": 0, "highest_filled_orbital": {"eV": 0.0, "percent_on_the_guest": 0}, "lowest_empty_orbital": {"eV": 3.51, "percent_on_the_guest": 1}}}}, "HSE06": {"moments_and_shares": "Hirshfeld's and Voronoi's, in our DFT code", "nearest_atoms_of_the_replaced_atom_Å": {"O": [1.96, 1.96, 1.97, 1.98]}, "by_charge": {"+2": {"is_settled": false, "nearest_atoms_Å": {"O": [1.7, 1.71]}, "guest_off_its_site_Å": 0.29, "largest_move_of_a_host_atom_Å": 0.88, "the_cell's_moment_μB": 0, "highest_filled_orbital": {"eV": -0.11, "percent_on_the_guest": 0}, "lowest_empty_orbital": {"eV": 4.21, "percent_on_the_guest": 1}}, "0": {"is_settled": false, "nearest_atoms_Å": {"O": [1.7, 1.71, 1.71, 1.73]}, "guest_off_its_site_Å": 0.04, "largest_move_of_a_host_atom_Å": 0.26, "the_cell's_moment_μB": 0, "highest_filled_orbital": {"eV": 0.02, "percent_on_the_guest": 0}, "lowest_empty_orbital": {"eV": 4.74, "percent_on_the_guest": 1}}}}, "DD-RSH-CAM": {"moments_and_shares": "Hirshfeld's and Voronoi's, in our DFT code", "nearest_atoms_of_the_replaced_atom_Å": {"O": [1.96, 1.96, 1.96, 1.97]}, "by_charge": {"+2": {"nearest_atoms_Å": {"O": [1.58, 1.58, 1.7, 1.7]}, "guest_off_its_site_Å": 0.28, "largest_move_of_a_host_atom_Å": 0.89, "the_cell's_moment_μB": 0, "highest_filled_orbital": {"eV": -0.13, "percent_on_the_guest": 0}, "lowest_empty_orbital": {"eV": 6.2, "percent_on_the_guest": 1}}, "+1": {"nearest_atoms_Å": {"O": [1.6, 1.6, 1.6, 2.67]}, "guest_off_its_site_Å": 0.54, "largest_move_of_a_host_atom_Å": 0.32, "the_cell's_moment_μB": 1, "moment_on_the_guest_μB": 0.01, "highest_filled_orbital": {"eV": -0.12, "percent_on_the_guest": 0}, "lowest_empty_orbital": {"eV": 4.53, "percent_on_the_guest": 2}}, "0": {"nearest_atoms_Å": {"O": [1.7, 1.72, 1.72, 1.73]}, "guest_off_its_site_Å": 0.03, "largest_move_of_a_host_atom_Å": 0.25, "the_cell's_moment_μB": 0, "highest_filled_orbital": {"eV": 0.01, "percent_on_the_guest": 0}, "lowest_empty_orbital": {"eV": 6.64, "percent_on_the_guest": 1}}}}}, "structure": {"host": {"relaxed_in": "r²SCAN", "relaxed_by": "our DFT code", "cell": {"a": 3.265, "b": 5.614, "c": 5.153}, "sites": [["Mg", "2a", 0, 0.1706, 0], ["Zn", "2b", 0.5, 0.333, 0.5002], ["O", "2a", 0, 0.1638, 0.6163], ["O", "2b", 0.5, 0.3324, 0.1146]], "starting_structure": "an ordered model of a disordered alloy, made by putting other elements into a structure from the Materials Project or the Crystallography Open Database and relaxing it with the learned potential PET-OMat"}, "defect_in_r²SCAN": {"supercell_vectors_Å": [[-6.529, 5.614, 5.153], [-6.529, 5.614, -5.153], [-6.529, -5.614, 5.153]], "the_16_nearest_atoms_from_the_guest_by_charge_Å": {"+1": [["O", 1.4, 0.77, 0.08], ["O", -1.4, 0.77, 0.08], ["O", 0.0, -1.61, 0.09], ["O", 0.0, -0.01, -2.68], ["O", 0.0, -0.04, 2.72], ["Zn", 1.63, 0.91, 2.13], ["Zn", -1.63, 0.91, 2.13], ["Mg", 0.0, -1.9, 2.11], ["Zn", -1.57, 2.74, -0.44], ["Zn", 1.57, 2.74, -0.44], ["Mg", -3.19, -0.01, -0.46], ["Mg", 3.19, -0.01, -0.46], ["Zn", 1.62, -2.76, -0.45], ["Zn", -1.62, -2.76, -0.45], ["Zn", 1.69, 0.94, -3.07], ["Zn", -1.69, 0.94, -3.07]], "0": [["O", 0.0, -0.02, -1.69], ["O", 1.42, 0.78, 0.54], ["O", -1.42, 0.78, 0.54], ["O", 0.0, -1.63, 0.55], ["Mg", 0.0, -1.86, -2.45], ["Zn", 1.6, 0.9, -2.48], ["Zn", -1.6, 0.9, -2.48], ["Zn", 1.59, 0.89, 2.55], ["Zn", -1.58, 0.89, 2.55], ["Mg", 0.0, -1.85, 2.54], ["Zn", 1.58, 2.73, 0.04], ["Zn", -1.58, 2.73, 0.04], ["Zn", 1.61, -2.75, 0.04], ["Zn", -1.61, -2.75, 0.04], ["Mg", -3.19, 0.0, 0.03], ["Mg", 3.19, 0.0, 0.03]]}}}, "notes": {"on all the methods": ["Charges from +2 to −2 were calculated, in a supercell of 64 atoms whose images lie 10.0 Å apart. There, at one mean-value k-point, away from Γ, VASP relaxed 41 defect structures with PBEsol, and then, with r²SCAN, the best at each charge that the defect held. A relaxation stops, often at its first step in the second functional, once it is predicted to gain under 4 meV more in the first or 8 meV in the second (16 after its first step), and that gain is counted. One that runs out of steps may have up to 50 meV left. The size correction (after Kumagai and Oba) uses a static permittivity of 6.5 to 7.7 by axis. Of the structures in PBEsol, 16 began from random distortions, at charges of +2 and 0, and twelve of these came to no usable end. Where PBEsol left other forms near the best there, the lowest few were relaxed in r²SCAN too. Last, one in PBEsol began from the best structure of a nearby charge. That stage found no clearly lower state that is counted.", "An electron that might trap itself beside it wasn't sought.", "Every value leaves out spin–orbit coupling, which in r²SCAN hardly changes the host's gap.", "The host was relaxed with its symmetry kept. On a coarser k-mesh that both codes took, VASP's gap with the supercell's PAW files differs from our DFT code's in HSE06 by −0.040 eV (−1.0%), and in DD-RSH-CAM by −0.059 eV (−1.0%). The conduction-band bottom is set by our DFT code's gap, so depths below it from VASP's cells would change by as much against VASP's own.", "DD-RSH-CAM's share of exact exchange comes from the electronic permittivity in r²SCAN, and wasn't made self-consistent. Fitted to the screening in the random-phase approximation on r²SCAN's bands, its inverse range is 1.39 Å⁻¹.", "The search can still miss a lower structure. In 91 settled defects of a random sample, twelve further random starting structures at each charge that they held lowered the least energy at some Fermi level by over 0.1 eV in 11, in r²SCAN's first supercell. The median of those falls was 0.4 eV (17% of the gap), and the largest 1.9 eV. Counting unstable charges too, 27 of 424 states fell by over 0.1 eV. This record's values include no such further random structures.", "To scale any error here, 0.1 eV is 2.6% of this crystal's gap in HSE06. The tests and other runs of ours that the methods' notes cite mostly used earlier builds of the programs."], "on r²SCAN": ["Aligned by the mean electrostatic potential, HSE06's valence-band top lies 0.92 eV below r²SCAN's, and its conduction-band bottom 0.29 eV above r²SCAN's, whose gap is 2.66 eV with the supercell's settings. Unless it is said below, a deep level stays put while those edges move, so its depth changes by that edge's shift.", "With r²SCAN, VASP also relaxed the states that are stable or nearly so in a larger supercell, of 160 atoms whose images lie 13.1 Å apart, and corrected them likewise. That changed their energies by +0.02 eV at +1 with the hole trapped and −0.03 eV at 0. The results include those changes, while the structures and the relaxation that follows a capture are the first cell's. Any other charge takes the change of the nearest one that was repeated without a trapped carrier. Counting from the valence-band top, the first cell alone gave (+1/0) at 0.42 eV.", "At the level (+1/0) the hole is localised on a single O (one with 1 Be, 1 Mg and 2 Zn neighbours). Its energy is taken from the orbital that it empties, in the distorted cell with that orbital filled, since r²SCAN would spread it out, and moves with the valence-band top from r²SCAN to HSE06.", "At a charge of 0, it has 4 O at 1.69 to 1.72 Å, where Mg had 4 O at 1.97 Å. At a charge of +1 the defect has the localised hole. 67% of its orbital is on one O. The O's bond to Be, of 1.69 Å, lengthens by 0.99 Å, its bond to Mg, of 1.99 Å, lengthens by 0.01 Å, and its 2 bonds to Zn, of 2.00 Å, shorten by 0.03 Å. The O moves 0.54 Å relative to those neighbours.", "These energies put the crystal 51 meV per atom above its competing phases of other formulas, so it is taken as level with them, which narrows the chemical potentials' range or fixes them.", "At a charge of +1 the defect can capture an electron from the conduction-band bottom, which frees 3.48 eV. The atoms then move, by 3.3 amu^½ Å in mass-weighted distance, and give 1.23 eV to phonons, so the emission peaks at 2.25 eV. Of that relaxation, 0.31 eV is the correction for the cell's size, mostly for the ions' polarisation beyond it. The motion and its forces are only those within the cell. By the forces that set off that motion, the phonons' mean energy is 43 meV, and so the Huang–Rhys factor is 29. That makes the band 0.54 eV wide at half its height in the cold, and 0.66 eV at 300 K. The two states' parabolas cross 1.0 eV up, which is the classical barrier to capture without light. Any error in HSE06's gap passes into these energies. Stiff modes rule the phonons' mean energy, so the Huang–Rhys factor is a lower bound. In our tests of an earlier version of this method in GaN, emission peaks were 0.15 to 0.9 eV too low, or 4 to 26% of its gap.", "O₂ is taken as no richer than at 1000 K and 1 bar, and all else is at 0 K. No growth is in equilibrium with so unstable a crystal. ", "HSE06 often makes so wide a gap too narrow, by a few tenths of an eV or, in the widest, by over 2 eV, so levels may lie further from one edge or both than is given, and one just inside the true gap may be missed. The edges' error also passes into the formation energies of charged states, and of those with a shallow or localised carrier.", "The chemical potentials rest on energies at 0 K in r²SCAN, by our DFT code, of the elements, the host and any competing phases, each relaxed within its symmetry and searched for lower magnetic states in small cells. Those phases were picked from lists of known and predicted crystals by earlier calculations and learned potentials' estimates, so one may have been missed. Unmeasured cells that seem to be only the host with a little of the guest weren't counted.", "The formation energy depends only on the difference between the two chemical potentials, and other pairs may give the same.", "Only the nearest neighbours are listed, so longer bonds may be left out."], "on HSE06": ["Our DFT code then relaxed the perfect cell and four of the defect's structures in HSE06, on the same lattice. The perfect cell's atoms moved by up to 0.01 Å, which gained 0.01 eV, and the defect's structures were given the same moves beforehand. The valence-band top and the gap of 3.87 eV are HSE06's by our DFT code for the crystal's own cell, whose atoms were relaxed likewise, but on a k-mesh and with its symmetry kept. That hardly changed the gap.", "At each structure's end our DFT code searched for a lower electronic state, with the net spin free. The atoms were held in that search, so it can miss a state that is lower only once they have moved. For the states that count it found none more than 0.03 eV lower.", "With r²SCAN, VASP also relaxed the states that are stable or nearly so in a larger supercell, of 160 atoms whose images lie 13.1 Å apart, and corrected them likewise. That changed their energies by +0.02 eV at +1 and −0.03 eV at 0. HSE06 wasn't run in that cell, and its energies at those charges are given the same changes. Any other charge takes the change of the nearest one that was repeated without a trapped carrier. Where its own hole is spread and not trapped, that state takes the change of the one without it.", "Its levels in HSE06 aren't settled, since the study in r²SCAN, with self-interaction taken out, traps a hole on it, and the hybrid binds it less than that study does, and by under 0.6 eV if at all, starting from a structure from that study.", "Counting from the valence-band top, the study from r²SCAN's energies, in the same gap, has (+1/0) at 0.38 eV. That study's energy at a charge of +1 isn't plain r²SCAN's, whose self-interaction tends to spread a carrier. The trapped hole's energy is taken from its orbital, as calculated in the same structure without that carrier.", "These further numbers aren't settled. By HSE06's own states, at +2, +1 and 0, the metastable (+1/0) lies 0.01 eV above the valence-band top, and (+2/0) lies 0.02 eV above the valence-band top."], "on DD-RSH-CAM": ["Our DFT code then relaxed the perfect cell and four of the defect's structures in DD-RSH-CAM, on the same lattice. The perfect cell's atoms moved by up to 0.01 Å, which gained 0.01 eV, and the defect's structures were given the same moves beforehand. The valence-band top and the gap of 5.73 eV are DD-RSH-CAM's by our DFT code for the crystal's own cell, whose atoms were relaxed likewise, but on a k-mesh and with its symmetry kept. That widened the gap by 0.01 eV. DD-RSH-CAM's share of exact exchange falls from 100% at short range to 30% at long range, which is the inverse of the crystal's electronic permittivity, and is half way between at 0.3 Å.", "At each structure's end our DFT code searched for a lower electronic state, with the net spin free. The atoms were held in that search, so it can miss a state that is lower only once they have moved. For the states that count it found none more than 0.03 eV lower.", "With r²SCAN, VASP also relaxed the states that are stable or nearly so in a larger supercell, of 160 atoms whose images lie 13.1 Å apart, and corrected them likewise. That changed their energies by +0.02 eV at +1 and −0.03 eV at 0. DD-RSH-CAM wasn't run in that cell, and its energies at those charges are given the same changes. Any other charge takes the change of the nearest one that was repeated without a trapped carrier. Where its own hole is spread and not trapped, that state takes the change of the one without it.", "As the Fermi level rises through the gap, the defect's charge goes from +2 to +1, then 0. (+2/+1) lies 1.16 eV above the valence-band top and 4.57 eV below the conduction-band bottom. (+1/0) lies 1.71 eV above the valence-band top and 4.02 eV below the conduction-band bottom. No negative state was found to be stable in the gap.", "Counting from the valence-band top, the study from r²SCAN's energies, in HSE06's gap of 3.9 eV, has (+1/0) at 0.38 eV. That puts (+1/0) 3.48 eV below HSE06's conduction-band bottom. That study's energy at a charge of +1 isn't plain r²SCAN's, whose self-interaction tends to spread a carrier. The trapped hole's energy is taken from its orbital, as calculated in the same structure without that carrier.", "At a charge of 0, it has 4 O at 1.70 to 1.73 Å, where Mg had 4 O at 1.97 Å. At a charge of +1, with one unpaired electron and 88% of the atoms' spin on one O, it has 3 O at 1.60 Å, where Mg had 4 O at 1.97 Å (of which 1 O is now 2.82 Å away), and lies 0.5 Å off the site. At a charge of +2, it has 4 O at 1.58 to 1.70 Å, where Mg had 4 O at 1.97 Å, and lies 0.3 Å off the site, and 2 O atoms have moved 0.9 Å off their sites, and two O have formed a bond of 1.47 Å.", "The defect's own relaxation in DD-RSH-CAM gained 0.10 eV at +2, 0.13 eV at +1 and 0.02 eV at 0. With self-interaction taken out, the study in r²SCAN traps a hole 0.38 eV from the valence-band top, at a charge of +1. Methods can differ by half an eV or more on such a carrier, even on one structure.", "At a charge of +1 the defect can capture an electron from the conduction-band bottom, which frees 4.02 eV. The atoms then move, by 4.4 amu^½ Å in mass-weighted distance, and give 1.62 eV to phonons, so the emission peaks at 2.41 eV. Of that relaxation, 0.32 eV is the correction for the cell's size, mostly for the ions' polarisation beyond it. The motion and its forces are only those within the cell. By the forces that set off that motion, the phonons' mean energy is 46 meV, and so the Huang–Rhys factor is 35. That makes the band 0.65 eV wide at half its height in the cold, and 0.76 eV at 300 K. The two states' parabolas cross 0.90 eV up, which is the classical barrier to capture without light. Any error in DD-RSH-CAM's gap passes into these energies. Stiff modes rule the phonons' mean energy, so the Huang–Rhys factor is a lower bound. This hybrid's light, as it's calculated here, wasn't checked against measurement.", "In our tests on oxides of Zn, Cd or main-group metals, DD-RSH-CAM's gap was usually wider than the measured one, in nine of them by 0.7 eV on average. So this gap may be too wide, and levels may lie nearer one edge or both than is given.", "The search didn't go past a charge of +2, at which two O are bonded to each other. Such a state can often take a further hole, so a higher charge may be stable.", "The search can miss holes that are trapped on separate anions, and the hybrid was given a further start for them only where its notes say so, on one choice of atoms. So a state with several holes may lie lower than any here, by some tenths of an eV or more, which would move or add levels on the valence band's side.", "At a charge of +2, some of the holes are in a bond between the host's own O atoms. In DD-RSH-CAM the lowest such bond that we found in the perfect crystal, calculated likewise, has its own level (+2/0) 0.93 eV above the valence-band top. To move two of the defect's holes into one far away would cost 1.12 eV at +2 (by that bond's energy in the first supercell).", "This Be has no valence electron left to give once the defect's charge is 0, so at +2 the further holes are on the host's atoms.", "Only the nearest neighbours are listed, so longer bonds may be left out."]}, "run_times": ["HSE06 single point, with a search for lower states, in our DFT code (64 atoms): 159 s on 8 vCPUs (AMD EPYC).", "HSE06 relaxation, with a search for lower states, in our DFT code, 5 runs (64 atoms): 133 to 677 s each on 8 vCPUs (AMD EPYC, Intel Xeon).", "HSE06 band edges of the host in our DFT code (8 atoms): 12 s on 16 vCPUs (AMD EPYC).", "HSE06 relaxation of the host's own cell in our DFT code (8 atoms): 16 s on 8 vCPUs (AMD EPYC).", "HSE06 band edges of the host in our DFT code (8 atoms): 24 s on 8 vCPUs (AMD EPYC).", "DD-RSH-CAM single point, with a search for lower states, in our DFT code, 2 runs (64 atoms): 174 to 240 s each on 8 vCPUs (AMD EPYC).", "DD-RSH-CAM relaxation, with a search for lower states, in our DFT code, 5 runs (64 atoms): 191 to 1,548 s each on 8 vCPUs (AMD EPYC, Intel Xeon).", "DD-RSH-CAM band edges of the host in our DFT code (8 atoms): 14 s on 16 vCPUs (AMD EPYC).", "DD-RSH-CAM relaxation of the host's own cell in our DFT code (8 atoms): 81 s on 8 vCPUs (Intel Xeon).", "DD-RSH-CAM band edges of the host in our DFT code (8 atoms): 54 s on 8 vCPUs (Intel Xeon).", "r²SCAN single point, with a search for lower states, in our DFT code, 3 runs (64 atoms): 29 to 89 s each on 8 vCPUs (AMD EPYC, Intel Xeon).", "r²SCAN single point of a reference in our DFT code, 2 runs (2 atoms): 3 to 4 s each on 8 vCPUs (AMD EPYC)."]}